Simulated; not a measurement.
{"series": "Cl atoms through sheets with two chalcogen vacancies, one in each face and as close as they can be", "what_changes": "the sheet", "about": "These values are gathered from the members' own records, and the series may have further members that aren't given here. A pair of members is compared in the methods that have both. The methods disagree on it if two put it in opposite orders, each by more than any stated margin, and it's otherwise too close to tell if one is within that margin. Signs are counted likewise. A percentage is null where the mean size is within the margin. Agreement between methods doesn't show that they're right.", "quantities": [{"quantity": "the barrier for one neutral atom to pass through, from where it lands on the upper face (0 where it falls into the opening; a low one can hide a deep trap, as it leaves out the energy to get away), in eV", "methods_and_checks": ["Plane-wave PAW DFT in VASP 6.6.1, on a neutral, free-standing sheet. r²SCAN+rVV10 (in TaS₂ and NbS₂, rev-vdW-DF2) relaxed the minima and paths, which the learned potential PET-MAD-S 1.6 proposed, and the other functionals are single points at its structures. Energies are static, with no zero-point terms. This kind missed its only measured barrier: r²SCAN+rVV10 gives 4.2 eV for H through flat graphene, four times the 1.0 eV that one lab infers for it (Sun et al., arXiv:1912.09220), perhaps of another process. H's binding to graphene is within 3% of a value inferred from its lifetime on graphite, and Si's bond in graphene's vacancy within 4% of its imaged length. Six of seven observed sites or moments are right. The exception is H on h-BN, which is seen on B in a thin film, and here rests unbonded. Nothing is checked for the chalcogenides, or for a barrier at a defect. The search can miss a lower path or minimum. Two random cases that were searched again, harder and from another seed, gave the same within 1 meV, which is too few to say how often. The cell's size is still untested for atoms. The other functionals are at the main one's lattice constant, so part of their spread is strain. In graphene and h-BN, RPBE gains about 0.8 eV for each Å by which the sheet's bonds lengthen in all, which can be most of a low barrier, and rev-vdW-DF2 a third of that. "], "members": [{"member": "monolayer 1H-MoS₂", "r²SCAN+rVV10": 3.31, "HSE06+D3(BJ)": 2.97, "rev-vdW-DF2": 3.27, "RPBE+D3(0)": 3.28}, {"member": "monolayer 1H-WSe₂", "r²SCAN+rVV10": 3.21, "HSE06+D3(BJ)": 3.16, "rev-vdW-DF2": 3.14, "RPBE+D3(0)": 3.2}, {"member": "monolayer 1H-WS₂", "note": "In r²SCAN+rVV10 the top lies 0.7 eV over the free atom, so a landed atom leaves the sheet more easily than it passes, unless leaving has as high a barrier, which wasn't calculated.", "r²SCAN+rVV10": 3.97, "HSE06+D3(BJ)": 3.78, "rev-vdW-DF2": 3.93, "RPBE+D3(0)": 3.96}], "agreement": {"margin": 0.1, "all methods": {"on_each_member's_sign": {"agree": 3, "disagree": 0}, "on_each_pair's_order": {"agree": 2, "disagree": 1}}, "HSE06+D3(BJ) against r²SCAN+rVV10": {"on_each_member's_sign": {"agree": 3, "disagree": 0}, "on_each_pair's_order": {"agree": 2, "disagree": 0, "too_close_to_tell": 1}, "mean_difference": -0.193, "mean_absolute_difference_as_percent_of_the_mean_size": 5.5, "mean_absolute_difference_in_changes_between_members_as_percent_of_their_mean_size": 38.2}, "rev-vdW-DF2 against r²SCAN+rVV10": {"on_each_member's_sign": {"agree": 3, "disagree": 0}, "on_each_pair's_order": {"agree": 2, "disagree": 0, "too_close_to_tell": 1}, "mean_difference": -0.05, "mean_absolute_difference_as_percent_of_the_mean_size": 1.4, "mean_absolute_difference_in_changes_between_members_as_percent_of_their_mean_size": 3.9}, "RPBE+D3(0) against r²SCAN+rVV10": {"on_each_member's_sign": {"agree": 3, "disagree": 0}, "on_each_pair's_order": {"agree": 2, "disagree": 0, "too_close_to_tell": 1}, "mean_difference": -0.0167, "mean_absolute_difference_as_percent_of_the_mean_size": 0.5, "mean_absolute_difference_in_changes_between_members_as_percent_of_their_mean_size": 2.6}}}, {"quantity": "the atom's binding energy in the deepest minimum that was found at the opening with the sheet's atoms in their places, from the free atom (positive where it binds), in eV", "methods_and_checks": ["Plane-wave PAW DFT in VASP 6.6.1, on a neutral, free-standing sheet. r²SCAN+rVV10 (in TaS₂ and NbS₂, rev-vdW-DF2) relaxed the minima and paths, which the learned potential PET-MAD-S 1.6 proposed, and the other functionals are single points at its structures. Energies are static, with no zero-point terms. This kind missed its only measured barrier: r²SCAN+rVV10 gives 4.2 eV for H through flat graphene, four times the 1.0 eV that one lab infers for it (Sun et al., arXiv:1912.09220), perhaps of another process. H's binding to graphene is within 3% of a value inferred from its lifetime on graphite, and Si's bond in graphene's vacancy within 4% of its imaged length. Six of seven observed sites or moments are right. The exception is H on h-BN, which is seen on B in a thin film, and here rests unbonded. Nothing is checked for the chalcogenides, or for a barrier at a defect. The search can miss a lower path or minimum. Two random cases that were searched again, harder and from another seed, gave the same within 1 meV, which is too few to say how often. The cell's size is still untested for atoms. The other functionals are at the main one's lattice constant, so part of their spread is strain. In graphene and h-BN, RPBE gains about 0.8 eV for each Å by which the sheet's bonds lengthen in all, which can be most of a low barrier, and rev-vdW-DF2 a third of that. "], "members": [{"member": "monolayer 1H-MoS₂", "r²SCAN+rVV10": 3.75, "HSE06+D3(BJ)": 4.17, "rev-vdW-DF2": 3.67, "RPBE+D3(0)": 3.27}, {"member": "monolayer 1H-WSe₂", "r²SCAN+rVV10": 3.26, "HSE06+D3(BJ)": 3.58, "rev-vdW-DF2": 3.22, "RPBE+D3(0)": 2.79}, {"member": "monolayer 1H-WS₂", "r²SCAN+rVV10": 3.27, "HSE06+D3(BJ)": 3.59, "rev-vdW-DF2": 3.24, "RPBE+D3(0)": 2.85}], "agreement": {"margin": 0.1, "all methods": {"on_each_member's_sign": {"agree": 3, "disagree": 0}, "on_each_pair's_order": {"agree": 2, "disagree": 0, "too_close_to_tell": 1}}, "HSE06+D3(BJ) against r²SCAN+rVV10": {"on_each_member's_sign": {"agree": 3, "disagree": 0}, "on_each_pair's_order": {"agree": 2, "disagree": 0, "too_close_to_tell": 1}, "mean_difference": 0.353, "mean_absolute_difference_as_percent_of_the_mean_size": 10.3, "mean_absolute_difference_in_changes_between_members_as_percent_of_their_mean_size": 20.4}, "rev-vdW-DF2 against r²SCAN+rVV10": {"on_each_member's_sign": {"agree": 3, "disagree": 0}, "on_each_pair's_order": {"agree": 2, "disagree": 0, "too_close_to_tell": 1}, "mean_difference": -0.05, "mean_absolute_difference_as_percent_of_the_mean_size": 1.5, "mean_absolute_difference_in_changes_between_members_as_percent_of_their_mean_size": 10.2}, "RPBE+D3(0) against r²SCAN+rVV10": {"on_each_member's_sign": {"agree": 3, "disagree": 0}, "on_each_pair's_order": {"agree": 2, "disagree": 0, "too_close_to_tell": 1}, "mean_difference": -0.457, "mean_absolute_difference_as_percent_of_the_mean_size": 13.3, "mean_absolute_difference_in_changes_between_members_as_percent_of_their_mean_size": 12.2}}}]}